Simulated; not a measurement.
{"formula": "SrRh", "space_group": "Pnma", "property": "Bader charges", "method": {"name": "r²SCAN, with Bader's analysis of the density", "program": "our DFT code", "known_error": "In our tests on over 100 crystals, our DFT code's and VASP's mean charges of an element differed by 0.01 e in the median, and by about 0.3 e at most, in perchlorates, where our DFT code's match a calculation with all the electrons."}, "notes": ["A Bader charge is not an oxidation state: in a salt it's usually smaller, and in an alloy it also counts how the atoms share the space.", "Our own script averages the atoms' charges, and gives any maximum of the density on a bond between two like atoms of a non-metal or metalloid to those atoms.", "Electrons between the atoms, as in an electride, count as an atom's unless the density has a maximum there."], "caution": "The crystal's structure or ground state is in some doubt; see the notes after the results.", "structure": {"cell": {"a": 8.5, "b": 4.511, "c": 5.717}, "sites": [["Sr", "4c", 0.1797, 0.25, 0.0913], ["Rh", "4c", 0.0218, 0.25, 0.5698]], "relaxed_in": "r²SCAN", "starting_structure": "a calculated one, made by putting other elements into a structure from the Materials Project or the Crystallography Open Database and relaxing it with the learned potential PET-OMat"}, "values": {"mean_charges_e": {"Sr": 1.28, "Rh": -1.28}, "mean_basin_volumes_Å3": {"Sr": 21.7, "Rh": 33.1}}, "ground_state": {"method": "r²SCAN", "program": "our DFT code", "energy_above_hull_meV_per_atom": 2, "magnetic_order": "antiferromagnetic", "kind_of_order_is_decided_in_this_method": false}, "notes_on_the_results": {"notes": ["The remaining notes are on the crystal's structure and ground state.", "The magnetic order is undecided, since the lowest states are too close to rank with confidence. DFT often gives a metal weak moments that the real one lacks, so this one's may not be real."]}, "run_times": {"this_property": ["Our DFT code, r²SCAN single point with Bader charges (16 atoms, 192 k-points, spin-polarised): 90 s on 16 vCPUs (AMD EPYC)."]}}